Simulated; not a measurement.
{"formula": "V2MoSiO6", "space_group": "P1", "property": "orbital make-up of the electronic states", "method": {"name": "r²SCAN+U (U = 1 eV on V and 2.7 eV on Mo), with Löwdin's projections of the states", "program": "our DFT code", "known_error": "In our tests on eleven compounds of Cr to Ni, VASP's U, which acts on other orbitals than our DFT code's, gave the d states 1 to 9 points more of the valence edge, in one made the lowest empty state another band's, and moved the d states' centre up by up to 0.4 eV and the anion's p down by up to 0.6 in the five where those were compared, while another choice of orbitals often changes a share by 10 to 60% of itself."}, "notes": ["Our DFT code projects the states on free atoms' orbitals, made orthogonal by Löwdin's method, and our own script averages over energy, so counts and shares are approximate.", "A shell's centre is the mean energy of the middle 80% of its filled states, over all its element's atoms, and its marks are the means around their 10% and 90% points. Its count includes its share of the bonds, so a formally empty shell has one too.", "What a shell has below the lowest energy that is counted, as in the 2s bands of N, O and F, is left out, so its count can be short.", "Energies are from the valence-band top, and states are counted down to −12 eV. A shell may have gaps between its marks, so its centre is a mean and needn't be a level. Weight in a distant band can pull a mark far out, and the centre too.", "The U lowers the filled states of the shell that it acts on and raises the empty ones, so these figures depend on its size.", "The shares of the highest filled and the lowest empty state are means over any states that are degenerate with them. Those within 0.3 eV can differ, since a flatter band nearby can outweigh that state.", "The rest of the states lies in shells that aren't named, such as most elements' outer s, or in no orbital, as between the atoms. Most metals' empty p shells aren't projected on, so their neighbours' counts and shares take in part of that weight.", "The remaining notes are on the crystal's structure and ground state.", "In r²SCAN+U, our DFT code puts Mo₂O₃, of which our lists have no measured sample, 0.2 eV per Mo below a mixture of Mo and MoO₂, with the metal at its fitted energy. VASP, whose U acts on other orbitals, puts it 0.1 eV above. So the energy of a reaction in which trivalent Mo changes its valence is unsure by a few tenths of an eV per Mo, which can bear on the energy above the hull.", "The gap in r²SCAN+U may be too narrow, but a U on Mo or W can also open a gap in a crystal that is really a metal.", "r²SCAN+U can choose the wrong magnetic order, or give one to a crystal that really has none."], "caution": "The crystal's structure or ground state is in some doubt; see the notes after the results.", "values": {"filled_shells": {"V 3d": {"electrons_per_atom": 3.3, "centre_eV": -2.17, "lower_mark_eV": -6.8, "upper_mark_eV": -0.3}, "Mo 4d": {"electrons_per_atom": 4.2, "centre_eV": -4.0, "lower_mark_eV": -7.7, "upper_mark_eV": -1.6}, "Si 3p": {"electrons_per_atom": 0.8, "centre_eV": -7.71, "lower_mark_eV": -8.3, "upper_mark_eV": -5.1}, "O 2p": {"electrons_per_atom": 5.0, "centre_eV": -5.53, "lower_mark_eV": -8.2, "upper_mark_eV": -3.4}}, "shares_within_0.3_eV_of_the_valence_band_top_percent": {"V 3d": 84, "O 2p": 12, "Mo 4d": 3, "the rest": 1}, "shares_within_0.3_eV_of_the_conduction_band_bottom_percent": {"V 3d": 84, "O 2p": 10, "Mo 4d": 3, "the rest": 2}, "shares_of_the_highest_filled_state_percent": {"V 3d": 84, "O 2p": 12, "Mo 4d": 1, "the rest": 2}, "shares_of_the_lowest_empty_state_percent": {"V 3d": 85, "O 2p": 8, "Mo 4d": 5, "Si 3p": 1, "the rest": 2}, "other_spins_edge_below_the_valence_band_top_eV": 1.48, "other_spins_edge_above_the_conduction_band_bottom_eV": 1.25, "top_and_bottom_have_opposite_spins": false}, "structure": {"cell": {"a": 4.942, "b": 4.96, "c": 5.446, "alpha": 90.57, "beta": 116.69, "gamma": 118.88}, "sites": [["V", "1a", 0, 0, 0], ["V", "1a", 0.0035, 0.5105, 0.5127], ["Mo", "1a", 0.3901, 0.6945, 0.0889], ["Si", "1a", 0.3893, 0.1927, 0.5858], ["O", "1a", 0.2149, 0.3947, 0.3304], ["O", "1a", 0.2258, 0.286, 0.7771], ["O", "1a", 0.4897, 0.9409, 0.7787], ["O", "1a", 0.5035, 0.1057, 0.3319], ["O", "1a", 0.8311, 0.5415, 0.7751], ["O", "1a", 0.9332, 0.8231, 0.3318]], "relaxed_in": "r²SCAN+U (U = 1 eV on V and 2.7 eV on Mo)", "starting_structure": "a calculated one from the Alexandria database"}, "ground_state": {"method": "r²SCAN+U", "program": "our DFT code", "energy_above_hull_meV_per_atom": 107, "magnetic_order": "ferrimagnetic"}, "notes_on_the_results": {"notes": ["The remaining notes are on the crystal's structure and ground state.", "The lowest calculated mixture of competing phases rests on the fitted energy of Mo, with which that metal's compounds are usually off by 0.1 eV for each of its atoms, and seldom by over 0.3. Alloys and other metal-rich compounds of Mo are left out in r²SCAN+U, and one of them might lower the mixture.", "The electrons with a U may settle in several states, and this is the lowest that a search found in this cell."]}, "run_times": {"this_property": ["Our DFT code, r²SCAN+U single point with density of states (10 atoms, 392 k-points, 2,340-point k-mesh for the density of states, spin-polarised): 3.0 min on 16 vCPUs (AMD EPYC)."]}}